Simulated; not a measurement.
{"formula": "CaIn2Te4", "space_group": "I422", "property": "phonon spectrum", "method": {"name": "harmonic phonons by finite displacements in r²SCAN+rVV10", "program": "The DFT code for the forces and phonopy 4.13 for the interpolation, with our own scripts for the force constants and sums", "known_error": "In our tests of r²SCAN on insulators without moments, the highest optical frequency at Γ, without any longitudinal shift, was typically 1.3% from the measured one (91 crystals) and the entropy at 298 K 1.2% (62), with nine in ten within about 6 and 4%, but one soft polar mode was 30% too low."}, "notes": ["The force constants are from frozen waves at 4 distinct wavevectors, on a superlattice that is at least 13 Å across.", "The LO–TO splitting is from Born charges and ε∞ found by perturbation theory with r²SCAN.", "The sums over the modes are given whether or not the crystal survives to each temperature, and leave out anharmonicity and thermal expansion.", "An instability between the calculated wavevectors could be missed, as could a weak one to a uniform strain.", "The Debye temperature is that of a Debye spectrum with the same mean frequency, and can lie far from the usual one, which rests on the sound waves.", "A negative frequency is an imaginary one.", "Wavevectors q are in the reciprocal axes of the conventional cell.", "The values leave out spin–orbit coupling.", "The remaining notes are on the crystal's structure and ground state.", "Without spin–orbit coupling, a narrow gap in r²SCAN+rVV10 of a compound of Sb, Te, Hg or Tl can be too wide as well as too narrow.", "With spin–orbit coupling a gap in r²SCAN+rVV10 is usually too narrow, so it needn't be nearer the real one than the gap without."], "caution": "Some of these results are doubtful; see the notes after them.", "values": {"has_imaginary_modes": false, "highest_frequency_cm-1": 201, "optical_frequencies_at_gamma_cm-1": [37, 47, 47, 61, 65, 71, 71, 92, 98, 98, 105, 135, 148, 148, 148, 170, 170, 199], "frequencies_at_zone_boundary_cm-1": {"q = (1/2, 1/2, 0)": [26, 36, 40, 46, 50, 55, 58, 66, 74, 81, 93, 96, 112, 123, 139, 142, 148, 150, 170, 182, 200], "q = (1/2, 0, 1/2)": [34, 38, 45, 48, 56, 59, 63, 66, 67, 72, 82, 104, 105, 125, 125, 146, 147, 174, 179, 183, 183], "q = (0, 0, 1)": [36, 44, 44, 53, 56, 56, 67, 67, 71, 81, 98, 108, 108, 119, 141, 143, 143, 151, 188, 188, 201]}, "dispersion_cm-1": {"(ζ, 0, 0)": {"ζ = 0": [0, 0, 0, 37, 47, 47, 61, 65, 71, 71, 92, 98, 105, 127, 135, 148, 148, 149, 170, 188, 199], "ζ = 1/4*": [11, 18, 25, 43, 45, 50, 62, 64, 69, 73, 90, 102, 107, 124, 136, 146, 148, 149, 172, 187, 199], "ζ = 1/2*": [28, 32, 42, 44, 49, 54, 62, 66, 72, 72, 93, 106, 111, 117, 139, 144, 146, 151, 177, 186, 200], "ζ = 3/4*": [37, 40, 43, 52, 55, 56, 65, 67, 68, 79, 97, 108, 109, 117, 141, 143, 144, 151, 184, 187, 200], "ζ = 1": [36, 44, 44, 53, 56, 56, 67, 67, 71, 81, 98, 108, 108, 119, 141, 143, 143, 151, 188, 188, 201]}, "(ζ, ζ, 0)": {"ζ = 0": [0, 0, 0, 37, 47, 47, 61, 65, 71, 71, 92, 98, 105, 127, 135, 148, 148, 149, 170, 188, 199], "ζ = 1/8*": [-9, 13, 22, 40, 47, 47, 62, 63, 71, 72, 93, 97, 106, 126, 136, 146, 149, 149, 170, 187, 199], "ζ = 1/4*": [5, 23, 41, 42, 48, 50, 59, 65, 72, 75, 93, 97, 109, 125, 137, 144, 149, 149, 170, 185, 200], "ζ = 3/8*": [19, 32, 42, 49, 50, 54, 55, 66, 73, 79, 93, 96, 111, 124, 138, 143, 148, 150, 170, 183, 200], "ζ = 1/2": [26, 36, 40, 46, 50, 55, 58, 66, 74, 81, 93, 96, 112, 123, 139, 142, 148, 150, 170, 182, 200]}, "(0, 0, ζ)": {"ζ = 0": [0, 0, 0, 47, 47, 49, 61, 71, 71, 74, 92, 98, 98, 105, 135, 148, 148, 170, 170, 176, 199], "ζ = 1/4*": [3, 28, 42, 45, 48, 54, 59, 68, 75, 75, 75, 99, 99, 116, 131, 148, 148, 170, 174, 179, 194], "ζ = 1/2*": [22, 37, 47, 49, 51, 55, 63, 65, 75, 78, 82, 101, 104, 123, 127, 146, 148, 174, 180, 181, 188], "ζ = 3/4*": [36, 40, 42, 49, 51, 57, 64, 70, 78, 78, 95, 105, 108, 119, 135, 144, 145, 162, 181, 187, 197], "ζ = 1": [36, 44, 44, 53, 56, 56, 67, 67, 71, 81, 98, 108, 108, 119, 141, 143, 143, 151, 188, 188, 201]}}, "density_of_states": {"bin_width_cm-1": 20, "percent_of_modes": [1, 9, 20, 18, 6, 12, 6, 11, 8, 9, 0]}, "mean_frequency_cm-1": 100, "mean_frequency_by_element_cm-1": {"Ca": 90, "In": 117, "Te": 93}, "debye_temperature_of_the_mean_frequency_K": 191, "widest_gap_cm-1": 0, "zero_point_energy_meV_per_atom": 18.5, "vibrational_free_energy_meV_per_atom": {"50 K": 17, "100 K": 8, "200 K": -24, "298 K": -67, "600 K": -245, "1000 K": -541}, "vibrational_entropy_J_per_K_mol_atoms": {"50 K": 10.0, "100 K": 22.1, "200 K": 37.7, "298 K": 47.3, "600 K": 64.5, "1000 K": 77.2}, "isochoric_heat_capacity_J_per_K_mol_atoms": {"50 K": 13.9, "100 K": 20.6, "200 K": 23.7, "298 K": 24.4, "600 K": 24.8, "1000 K": 24.9}, "isochoric_specific_heat_at_298_K_J_per_g_K": 0.219, "mean_on_site_force_constant_N_per_m": {"Ca": 21, "In": 117, "Te": 83}, "rms_displacement_along_one_axis_at_298_K_Å": null, "rms_displacement_along_one_axis_at_0_K_Å": null, "rms_displacement_by_axis_at_298_K_Å": null}, "structure": {"cell": {"a": 8.174, "c": 7.059}, "sites": [["Ca", "2a", 0, 0, 0], ["In", "4c", 0, 0.5, 0], ["Te", "8j", 0.3109, 0.8109, 0.25]], "relaxed_in": "r²SCAN+rVV10", "starting_structure": "a calculated one from the Materials Project"}, "ground_state": {"method": "r²SCAN+rVV10", "program": "dft", "energy_above_hull_meV_per_atom": 65, "magnetic_order": "none"}, "notes_on_the_results": {"notes": ["No mode is imaginary at the wavevectors that were calculated. Between them the interpolation dips to 8i cm⁻¹ in a few modes, which is probably its own error. Calculated directly at q = (1/6, 1/6, 0), where it gave 8i, the lowest mode is 7 cm⁻¹.", "The optical frequencies at Γ are without the shift of the longitudinal modes, which takes none above the highest.", "The zone's boundary is listed only where a wave doubles the cell. The softest mode there has 61% of its kinetic energy on Te and 35% on In, and moves the atoms mostly perpendicular to c.", "The spectrum has no gap wider than 6 cm⁻¹.", "The displacements are unsettled and may be far off, and the sums at 50 to 200 K are less sure than the rest, since they rest on the longest waves, which the interpolation makes too soft.", "The dispersion's lines are in the reciprocal axes of the conventional cell, and run from Γ up to the wave that doubles the primitive cell. A point with * is interpolated, which is least sure for the lowest branches, and can make a real mode imaginary. At ζ = 0 the longitudinal modes have their shift for that direction. Here the interpolation may well make the lowest modes too soft.", "The remaining notes are on the crystal's structure and ground state.", "Another structure of this formula, one built by analogy with a form of SrIn₂Te₄, in space group Cccm, lies 31 meV per atom below the crystal."]}, "run_times": {"this_property": ["r²SCAN+rVV10 single point, 2 runs (7 atoms): 23 s (128 k-points) and 28 s (126 k-points) on 4 vCPUs (Intel Xeon).", "r²SCAN+rVV10 single point, 35 runs: from 12 s (7 atoms, 128 k-points) to 1.7 min (42 atoms, 21 k-points) on 16 vCPUs (Intel Xeon), summing to 19 min.", "r²SCAN DFPT permittivity and Born charges with their ground state (7 atoms, 5×5×5 k-mesh, 8×8×8 k-mesh for the density and further k-points of its own for the field's response): 82 s on 16 vCPUs (Intel Xeon).", "phonopy, phonon spectrum and thermal properties from given force constants (7 atoms): 2 s on 4 vCPUs (Intel Xeon).", "phonopy, phonon density of states from given force constants (7 atoms): 2 s on 4 vCPUs (Intel Xeon).", "phonopy, phonon dispersion from given force constants (7 atoms): 1 s on 4 vCPUs (Intel Xeon).", "Together these used 5.5 vCPU-hours."]}}